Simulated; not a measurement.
{"material": "amorphous InGaZnO₄", "defect": "Re in place of Ga", "method": "These results are calculated by density functional theory, in the hybrid HSE06 unless a key names another functional. The film is modelled by 6 periodic cells, with no surface, which were chosen from 8 for a low energy and a wide gap. First the learned potential PET-MAD-S 1.6 quenched them from the melt at about 60 K/ps, with springs to keep hot anions from pairing. r²SCAN then aged each by keeping whichever of over 100 local disturbances lowered it, and r²SCAN+rVV10 relaxed it to zero stress. Plain r²SCAN then relaxed its atoms once more. Each site is a random Ga atom of a cell. The film only relaxes about the defect, and isn't melted or annealed with it, so an impurity that was there during growth may be bonded otherwise. Our plane-wave PAW DFT code relaxed each charge at fixed volume and spin, first in r²SCAN (500 eV) from distorted starts and from the neighbouring charges' structures, and then in HSE06 (450 eV) from the best of those, at the k-point (¼, ¼, ¼), with Γ too for the band edges. Spin–orbit coupling and zero-point motion are left out. Charged cells have Kumagai and Oba's correction, and vertical levels that of Gake et al., both in our own code, with the film's dielectric constants from perturbation theory in r²SCAN, at Γ in one to three of its cells.", "known_error": "In our tests, mostly on vacancies, H and main-group guests in oxides and nitrides, a site's thermodynamic level in HSE06 moved by 0.05 eV in VASP at the same structures (root mean square), by 0.2 in a cell four times as large, and by 0.2 with 60% more starts, which moved a mean of six sites by 0.1. Most hardly moved, and a few by 1 eV or more. Those starts moved HSE06's vertical levels by 0.4 eV, and formation energies in both HSE06 and r²SCAN by 0.2, apart from two sites in Si₃N₄. Where we compared them, HSE06's gaps of such cells lay from about 1.5 eV under measured ones (SiO₂ and AlN) to about 1 over (Nb₂O₅), so whether a level near an edge is in a real film's gap isn't settled.", "check_against_measurements": "In HSE06, eleven vertical levels in amorphous oxides were 0.9 eV from measured absorption, photoemission and detrapping energies (root mean square), which misses our bar of 0.6, though an absorption also has the attraction that these leave out. The error in a change was 1.2 eV, against 2.1 for predicting none. HSE06's thermodynamic levels in two silicate glasses failed against redox potentials in melts: under 80% of pairs were in order, and changes were worse than predicting none. A melt compensates each charge and these cells don't, and the errors follow the defect's charge, by about 1 eV for each unit.", "definitions": "A level is the Fermi level at which two relaxed charges are equal in energy, whatever barrier lies between them. A vertical level keeps the atoms of its first charge, and has no attraction between electron and hole. Each method's edges are its own highest filled and lowest empty levels of the same cell with nothing added. They can be tail states, and they and the film's own traps can lie on the miscoordinated atoms that a fast quench leaves. U is the level at which a charge gains an electron less that at which it loses one. It is given only at sites where every carrier is on or beside the defect, and the spin on the Re changes in both steps with no bond between anions made or broken, so its mean needn't be the difference of the mean levels. A carrier counts as spread if under about half of it lies in a sphere of 15 atoms' volume. So small a cell can't hold a shallow, hydrogen-like state. A state with no unpaired electron is spin-restricted. Each method has its own state of each charge, which is the lowest that it found, except that one with a spread carrier has to be 0.7 eV lower to count, and one with a carrier trapped elsewhere 0.5 eV. Charges that weren't tried can be lower, as the film itself can trap further carriers. A bond is any contact within 0.45 Å of the covalent radii's sum that no third atom bridges at over 80°. Formation energies have the Fermi level at the method's own valence edge, and exchange atoms with hcp Re and α-Ga. They leave out what the glass itself gained, where undoing the defect shows a gain. If the Re held all the change, its formal valence would be the charge plus 3. An atom's spin or share is that in its Voronoi cell.", "charges_tried": ["+3", "+2", "+1", "0", "−1"], "charges_left_out_as_too_large_for_the_cell": ["+4"], "site": "1 of 6", "place_angstrom": [7.44, 6.81, 6.64], "bonds_of_the_Ga_that_was_there_in_r2scan": "O at 1.82, O at 1.84, O at 1.87, O at 1.88 Å", "the_host_cells_atoms_by_number_of_bonds_in_r2scan": {"Ga": {"4": 6, "5": 8, "6": 1}, "In": {"5": 6, "6": 9}, "O": {"2": 1, "3": 20, "4": 38, "5": 1}, "Zn": {"4": 11, "5": 3, "6": 1}}, "structure_before_relaxing_made_from_the_r2scan_host": {"lattice_angstrom": [[10.942, -0.154, -0.306], [-0.154, 10.827, 0.158], [-0.302, 0.157, 10.75]], "positions_angstrom": {"Ga1": [3.92, 10.62, 8.98], "Ga2": [4.67, 2.75, 1.48], "Ga3": [8.18, 0.43, 5.32], "Ga4": [5.01, 9.77, 6.33], "Ga5": [0.41, 10.18, 9.8], "Ga6": [4.98, 7.7, 8.51], "Ga7": [7.88, 6.59, 10.1], "Ga8": [2.89, 10.76, 1.01], "Ga9": [5.82, 5.01, 3.67], "Ga10": [0.45, 5.38, 10.34], "Ga11": [8.26, 3.6, 6.56], "Ga12": [8.92, 6.56, 2.73], "Ga13": [6.26, 7.88, 3.9], "Ga14": [8.37, 9.06, 1.46], "In15": [-0.2, 1.94, 5.29], "In16": [5.55, 2.37, 5.08], "In17": [5.66, 10.84, 2.97], "In18": [5.35, 5.43, 0.11], "In19": [1.69, 7.91, 7.05], "In20": [1.86, 0.28, 6.72], "In21": [2.35, 1.67, 3.27], "In22": [3.07, 6.03, 2.58], "In23": [0.12, 4.09, 2.6], "In24": [2.75, 7.51, -0.29], "In25": [2.45, 4.02, 5.53], "In26": [0.57, 8.9, 2.4], "In27": [7.82, 9.44, 8.82], "In28": [8.68, 3.73, 10.2], "In29": [10.15, 1.23, 0.97], "O30": [9.84, 9.07, 9.24], "O31": [10.08, 5.34, 3.38], "O32": [4.79, 6.64, 4.02], "O33": [7.09, 9.92, 10.76], "O34": [3.82, 6.34, 9.24], "O35": [3.52, 3.52, 7.54], "O36": [9.29, 3.31, 8.1], "O37": [1.39, 9.42, 11.23], "O38": [9.79, 8.13, 3.26], "O39": [4.58, 4.26, 5.17], "O40": [9.6, 5.67, 9.81], "O41": [1.33, 4.12, 9.21], "O42": [6.87, 3.57, 4.03], "O43": [8.33, 0.29, 7.45], "O44": [0.33, 1.56, 7.42], "O45": [2.93, 1.9, 1.26], "O46": [1.66, 6.07, 0.93], "O47": [4.3, 7.04, 1.15], "O48": [4.81, 9.42, 4.46], "O49": [6.53, 3.07, 7.01], "O50": [3.78, 11.0, 7.17], "O51": [2.11, 4.25, 3.4], "O52": [8.77, 2.26, 5.42], "O53": [2.21, -0.34, 2.62], "O54": [9.93, 10.03, 1.48], "O55": [2.04, 1.89, 5.3], "O56": [8.43, 5.36, 6.09], "O57": [6.29, 0.52, 5.81], "O58": [7.02, 4.96, 10.36], "O59": [2.82, 0.84, 9.75], "O60": [5.72, 6.28, 7.21], "O61": [6.14, 7.41, 10.08], "O62": [4.22, 3.69, 10.53], "O63": [6.76, 8.94, 2.45], "O64": [2.45, 5.96, 6.43], "O65": [1.06, 6.87, 9.0], "O66": [7.18, 8.17, 5.47], "O67": [4.83, 4.52, 2.15], "O68": [5.95, 9.24, 7.88], "O69": [6.26, 1.79, 1.43], "O70": [7.18, 6.3, 3.23], "O71": [4.48, 1.68, 3.42], "O72": [1.47, 9.47, 5.53], "O73": [0.13, 1.08, 10.25], "O74": [8.47, 7.42, 11.72], "O75": [7.66, 0.65, 3.5], "O76": [-0.36, 7.47, 6.56], "O77": [9.75, 10.63, 5.23], "O78": [3.97, 8.96, 9.68], "O79": [1.44, 9.65, 8.36], "O80": [11.18, 1.84, 2.84], "O81": [5.44, 1.08, 9.13], "O82": [4.58, 10.18, 1.33], "O83": [0.31, 4.06, 5.92], "O84": [2.0, 7.68, 3.3], "O85": [8.15, 7.33, 8.29], "O86": [9.11, 3.06, 1.6], "O87": [3.84, 8.24, 6.88], "O88": [8.72, 1.49, -0.64], "O89": [0.32, 3.55, 0.58], "Zn90": [0.23, 3.51, 7.78], "Zn91": [1.79, 2.4, -0.31], "Zn92": [9.68, 1.3, 8.42], "Zn93": [5.19, 4.44, 7.19], "Zn94": [7.72, 2.47, 2.73], "Zn95": [6.65, 0.99, 10.67], "Zn96": [2.66, 5.19, 8.29], "Zn97": [6.65, 1.21, 7.69], "Zn98": [10.31, 8.85, 5.02], "Zn99": [5.57, 8.6, 0.63], "Zn100": [10.29, 5.62, 5.32], "Zn101": [4.0, 2.49, 9.1], "Zn102": [2.89, 9.17, 4.14], "Zn103": [4.2, 6.64, 5.83], "Zn104": [10.15, 7.34, 8.29], "Re105": [7.44, 6.81, 6.64]}}, "gap_in_hse06_ev": 2.77, "gap_in_r2scan_ev": 1.57, "levels": [{"charges": "+3/+2", "above_valence_edge_in_hse06_ev": 1.79, "below_conduction_edge_in_hse06_ev": 0.98, "above_valence_edge_in_r2scan_ev": 1.08}, {"charges": "+2/+1", "above_valence_edge_in_hse06_ev": 2.64, "below_conduction_edge_in_hse06_ev": 0.13, "above_valence_edge_in_r2scan_ev": 1.82}, {"charges": "+1/0", "above_valence_edge_in_hse06_ev": 3.24, "below_conduction_edge_in_hse06_ev": -0.47, "above_valence_edge_in_r2scan_ev": 2.28, "notes_on_hse06": ["Here it lies above the conduction edge, so charge 0 is at best metastable."]}, {"charges": "0/−1", "above_valence_edge_in_hse06_ev": 3.17, "below_conduction_edge_in_hse06_ev": -0.4, "above_valence_edge_in_r2scan_ev": 2.2, "notes_on_hse06": ["Here it lies above the conduction edge, so charge −1 is at best metastable."]}, {"charges": "+1/−1", "above_valence_edge_in_hse06_ev": 3.2, "below_conduction_edge_in_hse06_ev": -0.43, "above_valence_edge_in_r2scan_ev": 2.24, "notes_on_hse06": ["Here it lies above the conduction edge, so charge −1 is at best metastable."]}], "vertical_levels": [{"from_charge": "+3", "to_charge": "+2", "above_valence_edge_in_hse06_ev": 2.94, "below_conduction_edge_in_hse06_ev": -0.17, "notes_on_hse06": ["Here it lies within the conduction band."]}, {"from_charge": "+2", "to_charge": "+3", "above_valence_edge_in_hse06_ev": 0.5, "below_conduction_edge_in_hse06_ev": 2.27}, {"from_charge": "+1", "to_charge": "+2", "above_valence_edge_in_hse06_ev": 1.43, "below_conduction_edge_in_hse06_ev": 1.34}, {"from_charge": "0", "to_charge": "+1", "above_valence_edge_in_hse06_ev": 1.69, "below_conduction_edge_in_hse06_ev": 1.08}, {"from_charge": "−1", "to_charge": "0", "above_valence_edge_in_hse06_ev": 1.84, "below_conduction_edge_in_hse06_ev": 0.93}], "u_by_charge_in_hse06_ev": {"+2": 0.86, "+1": 0.59, "0": -0.07}, "states_in_hse06": [{"charge": "+3", "unpaired_electrons": 1, "carriers": "on or beside the defect", "lowest_of_the_charges_tried_at_fermi_levels": "below 1.79 eV", "formation_energy_in_r2scan_ev": -0.78, "correction_included_in_hse06_ev": 1.62, "bonds_of_the_added_Re": "O at 1.78, O at 1.78, O at 1.78, O at 1.81, O at 2.35 Å", "atoms_with_most_spin": [{"atom": "Re105", "spin": 0.65}, {"atom": "O60", "spin": 0.13, "from_the_added_atom_angstrom": 1.8, "bonds": "Re at 1.78, Zn at 2.16, Zn at 2.26 Å"}, {"atom": "O85", "spin": 0.13, "from_the_added_atom_angstrom": 1.8, "bonds": "Re at 1.78, Zn at 2.09, In at 2.34 Å"}], "unpaired_electrons_tried_in_either_method": [1], "starts": {"HSE06": 1, "r²SCAN": 9}, "largest_force_ev_per_angstrom": 0.025, "relaxed_positions_of_atoms_that_moved_over_0.15_angstrom": {"Ga6": [5.09, 7.72, 8.39], "Ga7": [8.0, 6.59, 10.32], "Ga12": [8.99, 6.61, 2.95], "Ga13": [6.14, 8.0, 3.83], "In18": [5.42, 5.31, -0.04], "In24": [2.71, 7.64, -0.23], "O30": [9.73, 8.95, 9.32], "O32": [4.78, 6.69, 3.84], "O34": [4.51, 5.95, 8.67], "O38": [9.98, 8.09, 3.39], "O40": [9.63, 5.89, 9.66], "O47": [4.39, 6.92, 0.85], "O56": [8.65, 5.31, 6.0], "O58": [7.14, 4.98, 10.54], "O60": [6.1, 6.32, 6.46], "O61": [6.47, 7.54, 9.84], "O64": [2.33, 5.96, 6.33], "O65": [1.33, 6.86, 8.96], "O66": [7.47, 8.45, 5.31], "O68": [6.02, 9.19, 7.71], "O70": [7.32, 6.41, 3.85], "O74": [8.39, 7.38, 11.96], "O78": [4.01, 8.84, 9.56], "O79": [1.29, 9.63, 8.37], "O84": [2.13, 7.67, 3.2], "O85": [8.22, 7.4, 7.75], "O87": [3.92, 8.13, 6.8], "O89": [0.22, 3.71, 0.54], "Zn98": [10.45, 8.94, 5.06], "Zn100": [10.76, 5.64, 5.24], "Zn103": [4.03, 6.59, 5.6], "Re105": [7.76, 6.88, 6.11]}}, {"charge": "+2", "unpaired_electrons": 2, "carriers": "on or beside the defect", "lowest_of_the_charges_tried_at_fermi_levels": "above 1.79 eV and below 2.64 eV", "formation_energy_in_r2scan_ev": 0.3, "correction_included_in_hse06_ev": 0.86, "bonds_of_the_added_Re": "O at 1.80, O at 1.85, O at 1.85, O at 1.92, O at 2.20 Å", "atoms_with_most_spin": [{"atom": "Re105", "spin": 1.37}, {"atom": "O56", "spin": 0.15, "from_the_added_atom_angstrom": 1.9, "bonds": "Ga at 1.86, Re at 1.92, Zn at 2.20 Å"}, {"atom": "O66", "spin": 0.15, "from_the_added_atom_angstrom": 1.8, "bonds": "Re at 1.80, Ga at 1.94 Å"}, {"atom": "O60", "spin": 0.12, "from_the_added_atom_angstrom": 1.9, "bonds": "Re at 1.85, Zn at 1.95, Ga at 2.20, Zn at 2.23 Å"}], "other_minima": [{"uncorrected_energy_over_this_in_hse06_ev": 0.14, "unpaired_electrons": 2}, {"uncorrected_energy_over_this_in_hse06_ev": 0.22, "unpaired_electrons": 0}], "unpaired_electrons_tried_in_either_method": [0, 2], "starts": {"HSE06": 3, "r²SCAN": 14}, "largest_force_ev_per_angstrom": 0.008, "relaxed_positions_of_atoms_that_moved_over_0.15_angstrom": {"Ga1": [3.77, 10.62, 8.97], "Ga13": [6.18, 7.85, 3.71], "O60": [5.77, 6.17, 7.11], "O66": [7.4, 8.05, 5.2], "O68": [6.29, 8.76, 7.48], "Zn93": [5.12, 4.33, 7.1], "Re105": [7.36, 7.01, 6.68]}}, {"charge": "+1", "unpaired_electrons": 3, "carriers": "on or beside the defect", "lowest_of_the_charges_tried_at_fermi_levels": "above 2.64 eV", "formation_energy_in_r2scan_ev": 2.13, "correction_included_in_hse06_ev": 0.29, "bonds_of_the_added_Re": "O at 1.85, O at 1.95, O at 2.00, O at 2.00, O at 2.13 Å", "atoms_with_most_spin": [{"atom": "Re105", "spin": 2.15}, {"atom": "O66", "spin": 0.18, "from_the_added_atom_angstrom": 1.9, "bonds": "Re at 1.85, Ga at 1.87 Å"}, {"atom": "O60", "spin": 0.16, "from_the_added_atom_angstrom": 1.9, "bonds": "Zn at 1.92, Re at 1.95, Ga at 2.03, Zn at 2.26 Å"}, {"atom": "O56", "spin": 0.16, "from_the_added_atom_angstrom": 2.0, "bonds": "Ga at 1.85, Re at 2.00, Zn at 2.08 Å"}], "other_minima": [{"uncorrected_energy_over_this_in_hse06_ev": 0.02, "unpaired_electrons": 1}, {"uncorrected_energy_over_this_in_hse06_ev": 0.1, "unpaired_electrons": 3}, {"uncorrected_energy_over_this_in_hse06_ev": 0.18, "unpaired_electrons": 1}], "unpaired_electrons_tried_in_either_method": [1, 3], "starts": {"HSE06": 6, "r²SCAN": 16}, "largest_force_ev_per_angstrom": 0.025, "relaxed_positions_of_atoms_that_moved_over_0.15_angstrom": {"Ga1": [3.73, 10.6, 8.95], "Ga13": [6.21, 7.85, 3.68], "O30": [9.92, 9.08, 9.12], "O60": [5.79, 6.19, 7.35], "O66": [7.45, 8.08, 5.05], "O68": [6.31, 8.78, 7.44], "O70": [7.11, 6.28, 3.0], "O79": [1.62, 9.73, 8.4], "O85": [8.2, 7.24, 8.42], "Re105": [7.34, 7.1, 6.62]}}, {"charge": "0", "unpaired_electrons": 4, "carriers": "on or beside the defect", "formation_energy_in_r2scan_ev": 4.41, "bonds_of_the_added_Re": "O at 1.97, O at 2.01, O at 2.02, O at 2.20, O at 2.29 Å", "atoms_with_most_spin": [{"atom": "Re105", "spin": 3.02}, {"atom": "O56", "spin": 0.17, "from_the_added_atom_angstrom": 2.0, "bonds": "Ga at 1.79, Re at 1.97, Zn at 2.01 Å"}, {"atom": "O60", "spin": 0.16, "from_the_added_atom_angstrom": 2.3, "bonds": "Zn at 1.90, Ga at 2.01, Zn at 2.02, Re at 2.29 Å"}, {"atom": "O66", "spin": 0.15, "from_the_added_atom_angstrom": 2.0, "bonds": "Ga at 1.87, Re at 2.01, Ga at 2.05 Å"}], "other_minima": [{"uncorrected_energy_over_this_in_hse06_ev": 0.05, "unpaired_electrons": 4, "carriers": "some away from the defect"}, {"uncorrected_energy_over_this_in_hse06_ev": 0.05, "unpaired_electrons": 2, "carriers": "some away from the defect"}, {"uncorrected_energy_over_this_in_hse06_ev": 0.06, "unpaired_electrons": 0}, {"uncorrected_energy_over_this_in_hse06_ev": 0.12, "unpaired_electrons": 2}, {"uncorrected_energy_over_this_in_hse06_ev": 0.22, "unpaired_electrons": 2}, {"uncorrected_energy_over_this_in_hse06_ev": 0.28, "unpaired_electrons": 4}, {"uncorrected_energy_over_this_in_hse06_ev": 0.27, "unpaired_electrons": 0}, {"uncorrected_energy_over_this_in_hse06_ev": 0.55, "unpaired_electrons": 0, "carriers": "some spread over the cell"}, {"uncorrected_energy_over_this_in_hse06_ev": 0.79, "unpaired_electrons": 0}], "unpaired_electrons_tried_in_either_method": [0, 2, 4], "starts": {"HSE06": 13, "r²SCAN": 16}, "largest_force_ev_per_angstrom": 0.024, "relaxed_positions_of_atoms_that_moved_over_0.15_angstrom": {"Ga1": [4.1, 10.58, 8.96], "Ga12": [8.91, 6.63, 2.95], "Ga13": [6.02, 8.1, 3.94], "O48": [4.68, 9.56, 4.36], "O56": [8.7, 5.26, 6.27], "O66": [6.68, 8.6, 5.61], "O68": [5.84, 9.4, 8.05], "O70": [7.32, 6.52, 4.02], "O74": [8.27, 7.31, 11.91], "O85": [8.11, 7.38, 8.07], "Zn100": [10.46, 5.57, 5.35], "Re105": [7.65, 6.92, 6.16]}}, {"charge": "−1", "unpaired_electrons": 3, "carriers": "on or beside the defect", "formation_energy_in_r2scan_ev": 6.61, "correction_included_in_hse06_ev": -0.03, "bonds_of_the_added_Re": "O at 1.95, O at 2.07, O at 2.09, O at 2.12, O at 2.15, Ga at 2.62 Å", "atoms_with_most_spin": [{"atom": "Re105", "spin": 2.33}, {"atom": "O66", "spin": 0.23, "from_the_added_atom_angstrom": 2.0, "bonds": "Re at 1.95, Zn at 2.03, Ga at 2.04 Å"}, {"atom": "O56", "spin": 0.14, "from_the_added_atom_angstrom": 2.1, "bonds": "Ga at 1.88, Zn at 2.07, Re at 2.09 Å"}, {"atom": "O60", "spin": 0.11, "from_the_added_atom_angstrom": 2.1, "bonds": "Zn at 1.91, Ga at 2.02, Re at 2.07, Zn at 2.09 Å"}], "other_minima": [{"uncorrected_energy_over_this_in_hse06_ev": 0.41, "unpaired_electrons": 3, "carriers": "some away from the defect"}, {"uncorrected_energy_over_this_in_hse06_ev": 0.41, "unpaired_electrons": 5, "carriers": "some away from the defect"}, {"uncorrected_energy_over_this_in_hse06_ev": 0.43, "unpaired_electrons": 1, "carriers": "some spread over the cell"}, {"uncorrected_energy_over_this_in_hse06_ev": 0.5, "unpaired_electrons": 1, "carriers": "some spread over the cell"}, {"uncorrected_energy_over_this_in_hse06_ev": 0.7, "unpaired_electrons": 5, "carriers": "some away from the defect"}], "unpaired_electrons_tried_in_either_method": [1, 3, 5], "starts": {"HSE06": 10, "r²SCAN": 20}, "largest_force_ev_per_angstrom": 0.031, "relaxed_positions_of_atoms_that_moved_over_0.15_angstrom": {"Ga1": [3.63, 10.57, 8.92], "Ga3": [8.27, 0.12, 5.43], "Ga11": [8.23, 3.76, 6.51], "Ga13": [6.33, 7.71, 4.01], "In15": [-0.27, 2.09, 5.26], "In16": [5.67, 2.29, 5.05], "In20": [1.7, 0.28, 6.6], "O30": [9.93, 9.13, 9.13], "O32": [4.7, 6.54, 3.95], "O56": [8.3, 5.58, 6.03], "O62": [4.35, 3.59, 10.5], "O66": [8.28, 8.93, 5.89], "O68": [6.2, 8.84, 7.47], "O70": [7.13, 6.21, 3.06], "O75": [7.64, 0.57, 3.65], "O77": [9.97, 10.78, 5.21], "O79": [1.6, 9.76, 8.4], "O81": [5.38, 0.93, 9.07], "Zn98": [10.15, 8.83, 5.08], "Re105": [7.27, 7.35, 6.43]}}]}